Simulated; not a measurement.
{"formula": "AgCu2MnSe4", "space_group": "I-42m", "property": "surface energy and work function", "of": {"face": "(1 0 1)", "termination": "half a plane of Ag, with Se at 0.66 Å beneath it as cut"}, "method": {"name": "r²SCAN on a slab", "program": "dft", "known_error": "In our r²SCAN tests on four faces of Fe and Ni, work functions were 0.25 to 1.0 eV too low, and Fe's mean surface energy matched measurement; other magnets' are untested."}, "notes": ["The slab was started in the crystal's magnetic order, and no other was tried at the face.", "The surface stress is rough: in our test on one face of a metal, it went from 0.8 to 1.9 N/m with the mesh and the thickness.", "The moments are sizes, for each element's outermost atoms, however deep those lie. Each is within a sphere whose radius is about 0.4 of its atom's shortest bond, so a change in that bond at the face changes the value by that alone.", "The cut leaves half of one plane on each side, and a face that ends in a whole plane can have very different values.", "The cut breaks 5.7 Ag–Se (2.61 Å) and 5.7 Cu–Se (2.38 Å) bonds per nm², for the two new faces together.", "The slab is bare and stoichiometric. A learned potential (PET-OMat) chose its cut and starting positions, from which r²SCAN relaxed it. A reconstruction may have been missed, and no other thickness was tried.", "The remaining notes are on the crystal's structure and ground state.", "Without a U, r²SCAN can turn an insulating sulfide or selenide with moments into a metal, as r²SCAN did GaV₄S₈ in our tests, though most such metals had no gap in HSE06 either.", "r²SCAN can give a metal moments that are too large, or that the real one lacks, and can choose the wrong order."], "caution": "Some of these results are doubtful; see the notes after them.", "values": {"surface_energy_J_per_m2": 0.38, "work_function_eV": 5.64, "tensile_surface_stress_averaged_over_directions_N_per_m": 0.1, "outer_atoms_move_out_from_slab_middle_A": {"Ag": -1.5}, "moment_within_spheres_of_topmost_atoms_μB": {"Mn": {"least": 3.09, "greatest": 3.61}}, "their_moment_within_spheres_in_the_crystal_μB": {"Mn": 3.59}}, "structure": {"cell": {"a": 5.647, "c": 11.184}, "sites": [["Ag", "2a", 0, 0, 0], ["Cu", "4d", 0, 0.5, 0.25], ["Mn", "2b", 0, 0, 0.5], ["Se", "8i", 0.2331, 0.2331, 0.3651]], "relaxed_in": "r²SCAN", "starting_structure": "a calculated one from the Alexandria database", "slab": {"atoms": 48, "thickness_A": 15.1, "surface_cell": {"a": 5.65, "b": 12.53, "gamma": 90.0}}}, "ground_state": {"method": "r²SCAN", "program": "dft", "energy_above_hull_meV_per_atom": 78, "magnetic_order": "ferrimagnetic"}, "notes_on_the_results": {"notes": ["Relaxing moves Ag atoms by up to 1.7 Å, so the values are of a face that has rearranged, and may no longer end as it was cut.", "The atoms of so soft a crystal can stay where the learned potential left them, with forces under the limit, so the outer atoms' moves are unsure.", "Another cut of this face gives 0.38 J/m², as the mean of its two sides."]}, "run_times": {"this_property": ["The learned potential PET-OMat, first guess at the structure, which DFT may not use (8 atoms): 9 s on 4 vCPUs (Intel Xeon).", "The learned potential PET-OMat, screening and relaxations of candidate slabs, 3 runs (at most 96 atoms): from 44 s (1 face) to 5.7 min (12 faces) on 16 vCPUs, summing to 7.2 min.", "r²SCAN relaxation in a fixed cell, 5 runs (spin-polarised, cell with vacuum): from 35 s (16 atoms, 49 k-points, 5 steps) to 2.8 min (24 atoms, 36 k-points, 5 steps) on 16 vCPUs, summing to 9.6 min.", "r²SCAN single point, 9 runs (spin-polarised): from 32 s (8 atoms, 1,200 k-points) to 4.7 min (48 atoms, 50 k-points, cell with vacuum) on 16 vCPUs, summing to 21 min.", "Together these used 10 vCPU-hours.", "These runs were for 5 cuts of its faces together."]}}